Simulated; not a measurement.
{"material": "amorphous SiO₂/largely crystalline HfO₂ with an oxide layer of 50% Ca and 50% La", "family": "dipole layers between amorphous silica and largely crystalline hafnia", "design": {"dopant": "Ca", "codopant": "La", "share": 50}, "added_cations_1e14_per_cm2": {"Ca": 3.63, "La": 3.63}, "method": "Learned potentials made this structure. NEP89 quenched the two films, and PET-MAD relaxed them, and then, with every mass set to 25 u, melted the middle of the stack at 5000 K, held it at 3200 K for 4.5 ps, cooled it to 1400 K in 9 ps and then to 100 K, and relaxed it. r²SCAN at 500 eV (PAW, Γ point, dipole correction) then relaxed it for up to 12 steps, towards 0.12 eV/Å. Atoms tagged 0 stayed where the potentials put them, and those tagged 2 moved as one body. The undoped stacks' and crystalline oxides' values were calculated beforehand in the DFT code, with the same PAW files. A threshold shift is the vacuum step of a blank, which is the same stack with a layer of HfO₂, less this stack's.", "check_against_measurements": "This method missed its check: for six elements, differences between mean shifts were 0.32 V off, where 0.25 was allowed and predicting no change gives 0.44. That supports a large change's direction, and not its size. The other quantities are unchecked. No measured shift was compared for Ca.", "limits": "There is no silicon channel, gate metal or fixed charge, and the layer was put at the interface by hand. The potentials have no explicit long-range electrostatics. PET-MAD's energies favour large dipoles more than r²SCAN's do, so it probably exaggerates differences between layers. The slab's free faces can set its gap. The melt's height is fixed by an assumed volume for each oxide, which the added thickness mostly repeats.", "note": "This is one small glass. Its step scatters from glass to glass by 0.6 to 1.2 V, depending on the layer, so only the mean of many is a prediction. A state's shares are as the DFT code divides it among the atoms, and another division would give other shares.", "zero_of_the_shifts": "The blank only adds HfO₂ to HfO₂, which should shift nothing, yet its vacuum step lies 0.26 ± 0.05 V from that of the stack with no layer, for an unknown cause. So the zero of these shifts is unsure by about that much, and those from the blank were mostly more negative than the measured ones.", "threshold_shift_of_all_cells_V": {"mean": -0.722, "standard_error": 0.076, "cells": 127, "mean_from_the_stack_with_no_layer": -0.454}, "r2SCAN": {"vacuum_step_hafnia_less_silica_eV": -0.805, "slab_gap_eV": 4.368, "highest_filled_state_shares": {"O": 0.92, "Si": 0.02, "Hf": 0.01, "Ca": 0.01, "La": 0.04}, "lowest_empty_state_shares": {"O": 0.4, "Si": 0.0, "Hf": 0.6, "Ca": 0.0, "La": 0.01}, "threshold_shift_V": -1.019, "largest_force_left_eV_per_angstrom": 0.119, "dopants": {"Ca": {"effective_coordination_number": 4.45, "oxygen_bond_angstrom": 2.352, "share_of_its_oxygens_on_Si": 0.67, "share_of_its_oxygens_on_Hf": 0.27}, "La": {"effective_coordination_number": 5.12, "oxygen_bond_angstrom": 2.411, "share_of_its_oxygens_on_Si": 0.47, "share_of_its_oxygens_on_Hf": 0.53}}, "Si_O_Si_bridges": 41, "oxygens_on_one_Si": 14, "O_O_bonds": 0}, "structure_from_the_learned_potentials": {"cell_angstrom": [10.5, 10.5, 29.0], "elements": "O Si O O O O O O Si Si O O O Si O O O Si O O Si O O O Si Si O Si Si Si Si O O O O O O Si Si O Si O Si O O O O O Si Si O O O Si O O O Si O O Si O Si O O Si Si O O O O O Hf O O O Hf O O O O O O O O O Hf O Hf O O O O O O O Hf O O O O O Hf O Hf O O O Hf O Hf Hf Hf O O O Hf O Hf Hf O O O Hf Hf O Hf O Hf O O Hf O O O Hf O Hf Hf Hf O Hf O O O Ca O Ca O O O La La O Ca O O O La La Ca O", "tags": "110000110001111101010001101100011000100010010101110001001001010101101000212111222211222212122122111221111212222212121111211221222122111112122111111111111111111111", "positions_angstrom": [[9.393, 4.379, 12.546], [0.808, 1.1, 9.314], [7.84, 9.416, 5.67], [8.157, 5.403, 7.459], [1.144, 0.239, 5.917], [3.814, 4.537, 5.657], [6.551, 9.101, 10.694], [6.575, 0.939, 9.755], [5.002, 1.686, 6.192], [2.759, 5.348, 6.62], [5.724, 2.92, 5.446], [1.612, 10.379, 10.099], [4.275, 9.997, 9.812], [3.048, 10.249, 10.885], [3.908, 9.896, 16.498], [7.054, 4.543, 11.536], [7.448, 3.324, 8.968], [8.58, 5.102, 11.39], [1.737, 1.59, 8.039], [2.838, 8.896, 11.849], [8.158, 5.497, 5.832], [0.932, 2.723, 5.719], [3.029, 6.828, 6.038], [9.2, 4.893, 9.902], [9.497, 8.015, 11.645], [9.995, 9.21, 8.722], [9.789, 8.516, 10.145], [0.054, 3.867, 13.557], [6.322, 9.556, 6.236], [4.019, 7.942, 6.654], [8.679, 4.283, 8.51], [5.32, 5.761, 9.998], [8.578, 6.682, 11.651], [1.177, 5.092, 6.519], [6.14, 9.698, 7.854], [0.122, 8.522, 5.674], [2.443, 7.54, 14.008], [4.744, 5.787, 8.516], [5.435, 4.437, 5.901], [9.903, 0.354, 8.772], [5.545, 4.461, 10.997], [5.652, 0.36, 5.576], [0.051, 3.935, 6.297], [4.414, 4.588, 12.097], [9.838, 3.474, 7.691], [5.163, 3.155, 10.075], [8.956, 8.503, 7.71], [1.036, 9.897, 13.675], [1.662, 8.586, 13.058], [6.187, 2.331, 9.081], [4.578, 7.365, 8.091], [5.369, 8.294, 5.822], [9.338, 4.465, 5.343], [6.948, 9.417, 12.307], [8.583, 6.984, 5.432], [2.973, 9.179, 6.563], [0.673, 2.254, 10.39], [1.333, 9.26, 6.52], [5.412, 1.902, 7.738], [0.094, 4.788, 14.916], [9.041, 8.372, 6.088], [6.88, 0.412, 12.859], [1.845, 1.586, 6.419], [8.584, 9.082, 12.448], [5.596, 4.886, 7.463], [4.287, 1.009, 16.41], [5.88, 9.987, 9.487], [3.397, 1.702, 6.009], [0.396, 7.707, 12.395], [3.217, 5.222, 8.203], [0.969, 8.95, 8.077], [6.674, 5.241, 5.202], [6.512, 7.761, 23.372], [3.055, 2.104, 16.344], [10.468, 6.022, 23.745], [1.98, 0.692, 18.255], [8.198, 9.502, 18.29], [1.453, 5.992, 19.898], [2.41, 9.518, 23.792], [5.215, 9.51, 23.741], [2.729, 4.263, 21.968], [0.01, 4.274, 21.782], [4.157, 9.533, 19.944], [6.694, 2.535, 19.936], [2.411, 6.012, 23.786], [7.985, 0.764, 21.981], [6.511, 0.761, 23.368], [7.657, 9.514, 23.798], [0.296, 4.265, 19.696], [0.016, 0.765, 21.785], [7.954, 9.429, 16.218], [10.461, 2.525, 23.736], [2.735, 0.763, 21.977], [6.972, 7.801, 18.123], [5.266, 7.755, 21.783], [7.988, 7.768, 21.987], [2.918, 9.346, 18.311], [4.234, 4.333, 18.158], [7.148, 0.752, 18.192], [5.258, 4.26, 21.775], [2.405, 2.517, 23.787], [9.714, 0.93, 18.031], [5.688, 0.778, 19.703], [6.708, 9.495, 19.877], [2.971, 2.582, 18.437], [0.018, 7.779, 21.792], [1.414, 2.546, 19.825], [7.982, 4.269, 21.975], [3.849, 6.012, 22.258], [7.652, 2.514, 23.787], [9.1, 6.018, 22.271], [1.261, 4.266, 23.365], [2.935, 5.969, 18.51], [5.264, 0.757, 21.78], [4.598, 1.236, 18.058], [5.214, 6.006, 23.737], [5.586, 7.768, 19.681], [9.396, 2.544, 20.118], [0.291, 7.726, 19.622], [8.137, 6.005, 18.342], [5.21, 2.513, 23.734], [9.428, 9.507, 20.01], [4.315, 7.585, 18.064], [1.267, 7.768, 23.375], [1.262, 0.767, 23.37], [8.319, 2.671, 16.335], [3.851, 9.514, 22.264], [7.657, 6.011, 23.796], [9.095, 2.518, 22.262], [4.121, 6.026, 20.146], [10.467, 9.526, 23.756], [3.845, 2.514, 22.257], [4.14, 2.543, 20.147], [6.957, 4.245, 18.1], [9.555, 7.674, 18.006], [8.165, 2.514, 18.416], [9.556, 4.265, 18.107], [6.507, 4.262, 23.363], [0.404, 0.711, 19.65], [9.104, 9.518, 22.276], [2.736, 7.766, 21.98], [5.575, 4.258, 19.683], [1.715, 4.278, 17.972], [9.397, 6.021, 20.09], [1.437, 9.39, 19.833], [9.972, 6.865, 15.68], [1.776, 7.656, 17.975], [0.906, 1.251, 12.543], [5.585, 1.349, 15.542], [3.148, 1.1, 11.729], [7.981, 6.113, 16.3], [5.946, 8.046, 15.923], [7.78, 0.852, 14.897], [6.097, 8.41, 13.288], [6.586, 4.384, 15.852], [10.084, 2.36, 14.133], [1.45, 3.598, 12.841], [5.271, 6.149, 14.999], [4.343, 6.815, 13.037], [0.234, 2.874, 16.333], [2.721, 3.209, 11.092], [6.66, 6.017, 19.856]]}, "structure_after_r2SCAN": {"cell_angstrom": [10.5, 10.5, 29.0], "elements": "O Si O O O O O O Si Si O O O Si O O O Si O O Si O O O Si Si O Si Si Si Si O O O O O O Si Si O Si O Si O O O O O Si Si O O O Si O O O Si O O Si O Si O O Si Si O O O O O Hf O O O Hf O O O O O O O O O Hf O Hf O O O O O O O Hf O O O O O Hf O Hf O O O Hf O Hf Hf Hf O O O Hf O Hf Hf O O O Hf Hf O Hf O Hf O O Hf O O O Hf O Hf Hf Hf O Hf O O O Ca O Ca O O O La La O Ca O O O La La Ca O", "tags": "110000110001111101010001101100011000100010010101110001001001010101101000212111222211222212122122111221111212222212121111211221222122111112122111111111111111111111", "positions_angstrom": [[9.397, 4.417, 12.512], [0.796, 1.1, 9.301], [7.84, 9.416, 5.67], [8.157, 5.403, 7.459], [1.144, 0.239, 5.917], [3.814, 4.537, 5.657], [6.619, 9.137, 10.621], [6.532, 0.972, 9.77], [5.002, 1.686, 6.192], [2.759, 5.348, 6.62], [5.724, 2.92, 5.446], [1.618, 10.398, 10.086], [4.277, 9.959, 9.776], [3.074, 10.29, 10.841], [4.366, 10.709, 16.064], [7.074, 4.556, 11.527], [7.448, 3.324, 8.968], [8.582, 5.152, 11.363], [1.737, 1.59, 8.039], [2.831, 8.991, 11.876], [8.158, 5.497, 5.832], [0.932, 2.723, 5.719], [3.029, 6.828, 6.038], [9.197, 4.934, 9.879], [9.479, 8.064, 11.641], [9.995, 9.21, 8.722], [9.818, 8.52, 10.141], [0.277, 4.123, 13.316], [6.322, 9.556, 6.236], [4.019, 7.942, 6.654], [8.679, 4.283, 8.51], [5.375, 5.796, 9.967], [8.576, 6.725, 11.63], [1.177, 5.092, 6.519], [6.14, 9.698, 7.854], [0.122, 8.522, 5.674], [2.257, 7.738, 14.118], [4.744, 5.787, 8.516], [5.435, 4.437, 5.901], [9.903, 0.354, 8.772], [5.558, 4.529, 11.004], [5.652, 0.36, 5.576], [0.051, 3.935, 6.297], [4.42, 4.701, 12.08], [9.838, 3.474, 7.691], [5.163, 3.228, 10.056], [8.956, 8.503, 7.71], [0.969, 10.082, 13.555], [1.618, 8.748, 13.027], [6.17, 2.36, 9.084], [4.578, 7.365, 8.091], [5.369, 8.294, 5.822], [9.338, 4.465, 5.343], [6.941, 9.47, 12.235], [8.583, 6.984, 5.432], [2.973, 9.179, 6.563], [0.66, 2.29, 10.327], [1.333, 9.26, 6.52], [5.412, 1.902, 7.738], [0.469, 5.108, 14.59], [9.041, 8.372, 6.088], [6.845, 0.43, 12.861], [1.845, 1.586, 6.419], [8.566, 9.133, 12.414], [5.596, 4.886, 7.463], [4.742, 1.807, 16.008], [5.882, 10.007, 9.465], [3.397, 1.702, 6.009], [0.369, 7.796, 12.426], [3.217, 5.222, 8.203], [0.969, 8.95, 8.077], [6.674, 5.241, 5.202], [7.064, 8.452, 22.978], [3.477, 2.866, 15.971], [11.02, 6.714, 23.352], [2.484, 1.407, 17.86], [8.696, 10.163, 17.929], [2.004, 6.695, 19.491], [2.962, 10.21, 23.399], [5.767, 10.201, 23.348], [3.281, 4.954, 21.575], [0.561, 4.966, 21.388], [4.691, 10.25, 19.51], [7.21, 3.197, 19.588], [2.963, 6.704, 23.393], [8.536, 1.456, 21.587], [7.062, 1.453, 22.975], [8.208, 10.206, 23.405], [0.829, 4.974, 19.297], [0.567, 1.457, 21.392], [8.35, 10.11, 15.891], [11.012, 3.217, 23.342], [3.286, 1.455, 21.584], [7.529, 8.447, 17.794], [5.817, 8.447, 21.39], [8.539, 8.46, 21.594], [3.453, 10.047, 17.865], [4.786, 5.013, 17.777], [7.655, 1.414, 17.839], [5.81, 4.952, 21.382], [2.956, 3.209, 23.394], [10.242, 1.596, 17.674], [6.19, 1.454, 19.302], [7.236, 10.17, 19.511], [3.491, 3.31, 18.084], [0.569, 8.471, 21.399], [1.936, 3.244, 19.44], [8.533, 4.961, 21.582], [4.401, 6.704, 21.865], [8.204, 3.206, 23.393], [9.651, 6.71, 21.878], [1.813, 4.958, 22.972], [3.481, 6.671, 18.087], [5.816, 1.448, 21.387], [5.12, 2.007, 17.642], [5.766, 6.697, 23.344], [6.111, 8.447, 19.291], [9.939, 3.236, 19.739], [0.836, 8.411, 19.206], [8.661, 6.656, 17.967], [5.762, 3.205, 23.341], [9.978, 10.18, 19.616], [4.866, 8.299, 17.644], [1.819, 8.46, 22.982], [1.813, 1.458, 22.976], [8.738, 3.245, 16.02], [4.402, 10.205, 21.87], [8.208, 6.703, 23.403], [9.646, 3.21, 21.868], [4.656, 6.733, 19.738], [11.018, 10.218, 23.363], [4.397, 3.206, 21.864], [4.666, 3.229, 19.769], [7.495, 4.894, 17.782], [10.089, 8.301, 17.6], [8.671, 3.171, 18.078], [10.089, 4.928, 17.701], [7.059, 4.954, 22.97], [0.953, 1.38, 19.28], [9.655, 10.21, 21.882], [3.287, 8.457, 21.587], [6.108, 4.936, 19.318], [2.246, 4.984, 17.594], [9.943, 6.695, 19.697], [1.992, 10.073, 19.415], [10.629, 7.245, 15.307], [2.317, 8.352, 17.566], [1.111, 1.435, 12.442], [6.002, 2.347, 15.171], [3.229, 1.207, 11.561], [8.357, 6.744, 15.913], [6.634, 8.355, 15.539], [8.116, 1.448, 14.573], [6.069, 8.395, 13.101], [6.831, 4.725, 15.647], [10.486, 2.616, 13.987], [1.561, 3.931, 12.415], [5.42, 6.432, 15.007], [4.251, 6.836, 13.222], [0.78, 3.288, 16.1], [2.772, 3.314, 10.758], [7.198, 6.69, 19.487]]}, "run_times": ["melt and quench of 2 cells with the learned potential PET-MAD, 64 runs (162 atoms): 2,109 to 5,651 s each on 4 vCPUs (AMD EPYC, Intel Xeon).", "r²SCAN relaxation, 128 runs (162 atoms): 99 to 1,797 s each on 16 vCPUs (AMD EPYC, Intel Xeon).", "HSE06 single point, 4 runs (162 atoms): 420 to 709 s each on 16 vCPUs (AMD EPYC)."]}